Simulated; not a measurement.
{"material": "amorphous SiO₂/largely crystalline HfO₂ with an oxide layer of 75% Yb and 25% Ti", "family": "dipole layers between amorphous silica and largely crystalline hafnia", "design": {"dopant": "Ti", "codopant": "Yb", "share": 75}, "added_cations_1e14_per_cm2": {"Ti": 1.81, "Yb": 5.44}, "method": "Learned potentials made this structure. NEP89 quenched the two films, and PET-MAD relaxed them, and then, with every mass set to 25 u, melted the middle of the stack at 5000 K, held it at 3200 K for 4.5 ps, cooled it to 1400 K in 9 ps and then to 100 K, and relaxed it. r²SCAN in VASP at 420 eV (PAW, Γ point, dipole correction) then relaxed it for up to 12 steps, towards 0.12 eV/Å. Atoms tagged 0 stayed where the potentials put them, and those tagged 2 moved as one body. A threshold shift is the vacuum step of a blank, which is the same stack with a layer of HfO₂, less this stack's. The learned potential is poor for open 4f shells, so it melted Lu in place of Yb, and only the DFT relaxation tells the two apart. There Yb is trivalent, with its 4f electrons held in the core, so their levels are left out of the gap. Our DFT code has no PAW file of Eu, Gd or Yb with 4f in the core, so VASP calculated these cells. The undoped ones are our DFT code's.", "check_against_measurements": "This method missed its check: for six elements, differences between mean shifts were 0.32 V off, where 0.25 was allowed and predicting no change gives 0.44. That supports a large change's direction, and not its size. The other quantities are unchecked. Measured with Ti alone, in other stacks: about +0.25 V for 1 nm of its oxide (Maeng et al., Applied Physics Letters 96, 082905, 2010). No measured shift was compared for Yb.", "limits": "There is no silicon channel, gate metal or fixed charge, and the layer was put at the interface by hand. The potentials have no explicit long-range electrostatics. PET-MAD's energies favour large dipoles more than r²SCAN's do, so it probably exaggerates differences between layers. The slab's free faces can set its gap. The melt's height is fixed by an assumed volume for each oxide, which the added thickness mostly repeats.", "note": "This is one small glass. Its step scatters from glass to glass by 0.6 to 1.2 V, depending on the layer, so only the mean of many is a prediction. A state's shares are of its weight inside VASP's PAW spheres, and another division would give other shares.", "zero_of_the_shifts": "The blank only adds HfO₂ to HfO₂, which should shift nothing, yet its vacuum step lies 0.26 ± 0.05 V from that of the stack with no layer, for an unknown cause. So the zero of these shifts is unsure by about that much, and those from the blank were mostly more negative than the measured ones. This layer's mean shift is negative from the blank and positive from the stack with no layer, so the calculation doesn't show which way it moves a threshold.", "threshold_shift_of_all_cells_V": {"mean": -0.137, "standard_error": 0.068, "cells": 126, "mean_from_the_stack_with_no_layer": 0.123}, "r2SCAN": {"vacuum_step_hafnia_less_silica_eV": -0.505, "slab_gap_eV": 3.574, "highest_filled_state_shares": {"O": 0.95, "Si": 0.0, "Hf": 0.05, "Ti": 0.0, "Yb": 0.0}, "lowest_empty_state_shares": {"O": 0.09, "Si": 0.0, "Hf": 0.06, "Ti": 0.83, "Yb": 0.03}, "threshold_shift_V": -1.117, "largest_force_left_eV_per_angstrom": 0.138, "dopants": {"Ti": {"effective_coordination_number": 4.3, "oxygen_bond_angstrom": 1.86, "share_of_its_oxygens_on_Si": 0.22, "share_of_its_oxygens_on_Hf": 0.56}, "Yb": {"effective_coordination_number": 5.22, "oxygen_bond_angstrom": 2.188, "share_of_its_oxygens_on_Si": 0.38, "share_of_its_oxygens_on_Hf": 0.54}}, "Si_O_Si_bridges": 42, "oxygens_on_one_Si": 12, "O_O_bonds": 0}, "structure_from_the_learned_potentials": {"cell_angstrom": [10.5, 10.5, 29.0], "elements": "O Si O Si O O O Si Si Si Si O O O O O O O Si O O O O O O O O Si Si O O O Si Si Si Si O O O O O Si O Si Si O O Si O O O Si Si Si O O Si O O O O O O O O O O Si Si O O Si O O O O Hf O Hf O Hf O O O O O O O Hf O O O O Hf O Hf Hf Hf Hf Hf O O O O O O O O Hf Hf O O O O O O O O Hf Hf O O Hf O Hf O O Hf O Hf O Hf O O Hf O Hf O Hf Hf O Hf O O O O Ti Yb O Yb Yb O O Ti Yb O O O O O O Yb O O Yb", "tags": "111000110111011110001100110111010010110011110001111000000001000001000001122112111111121221121221221122221211112111222112122222222112112122121122111111111111111111111", "positions_angstrom": [[9.771, 5.456, 9.612], [3.868, 2.187, 12.214], [6.733, 2.587, 9.958], [8.991, 2.382, 6.397], [5.299, 9.043, 7.297], [9.316, 6.219, 5.311], [0.772, 8.691, 12.235], [9.436, 1.712, 11.124], [4.609, 7.704, 7.879], [0.362, 4.53, 10.397], [6.76, 2.668, 11.568], [1.833, 10.106, 10.198], [9.418, 9.768, 7.659], [10.38, 0.538, 11.674], [7.149, 5.403, 9.861], [0.634, 5.293, 11.819], [4.162, 5.246, 9.7], [3.86, 3.095, 8.185], [1.38, 1.75, 6.756], [6.755, 5.609, 5.304], [5.508, 1.894, 12.166], [4.569, 7.756, 9.494], [10.026, 8.776, 5.31], [5.055, 3.831, 6.045], [6.817, 4.215, 12.189], [8.775, 0.998, 9.834], [8.08, 2.36, 7.751], [4.319, 6.592, 10.596], [0.973, 7.625, 15.433], [7.362, 8.539, 14.425], [10.437, 7.407, 7.509], [10.21, 3.067, 10.737], [5.292, 5.45, 5.977], [2.692, 6.386, 6.328], [2.651, 0.841, 9.507], [8.342, 5.941, 8.937], [5.562, 6.455, 11.62], [3.092, 6.873, 11.602], [0.071, 2.704, 6.67], [8.96, 0.892, 5.693], [1.773, 4.258, 9.633], [0.495, 9.678, 11.005], [1.068, 6.297, 16.368], [8.426, 8.514, 15.668], [9.948, 10.167, 6.161], [8.339, 5.241, 7.496], [8.464, 3.611, 5.478], [7.524, 1.54, 8.987], [5.101, 1.627, 17.557], [7.966, 7.602, 16.899], [3.394, 1.472, 13.587], [4.161, 2.634, 6.663], [5.199, 0.071, 7.811], [8.218, 5.172, 5.877], [0.951, 0.298, 6.158], [2.693, 2.35, 5.991], [10.4, 7.28, 5.878], [2.547, 5.174, 7.421], [3.906, 0.121, 8.79], [10.131, 8.789, 9.962], [8.208, 7.57, 8.778], [5.4, 6.366, 7.344], [3.919, 6.022, 5.294], [6.625, 0.3, 8.519], [1.715, 1.569, 8.32], [3.163, 1.7, 10.788], [4.995, 1.237, 6.685], [9.597, 8.398, 8.509], [3.162, 4.442, 8.749], [3.12, 7.67, 7.222], [1.366, 6.71, 5.477], [6.969, 5.71, 11.437], [8.044, 1.568, 18.105], [1.796, 9.716, 23.702], [1.797, 6.218, 23.706], [10.317, 2.716, 19.893], [4.187, 4.574, 19.566], [1.794, 2.715, 23.702], [4.278, 7.885, 19.49], [7.6, 4.045, 18.758], [4.336, 0.91, 19.375], [2.975, 6.242, 19.921], [4.945, 10.268, 15.327], [5.508, 6.234, 19.986], [4.328, 7.859, 14.435], [4.201, 4.468, 21.692], [0.24, 9.758, 20.068], [9.45, 4.473, 21.691], [2.947, 7.966, 23.278], [8.174, 9.642, 19.506], [1.645, 4.178, 14.661], [9.454, 7.965, 21.693], [5.217, 9.683, 20.107], [2.943, 0.966, 23.275], [6.722, 0.968, 21.889], [9.296, 4.549, 19.558], [0.361, 9.716, 22.172], [5.612, 6.217, 22.177], [1.461, 6.17, 18.513], [9.306, 8.056, 19.578], [9.447, 0.972, 21.69], [1.476, 4.468, 21.888], [9.487, 9.72, 23.64], [9.485, 2.72, 23.642], [9.308, 5.049, 14.296], [9.489, 6.217, 23.648], [5.415, 3.144, 15.34], [0.182, 7.937, 18.176], [0.105, 4.52, 15.695], [6.789, 6.138, 17.912], [6.726, 4.469, 21.886], [0.153, 6.163, 20.084], [2.379, 1.333, 19.238], [8.21, 6.402, 19.352], [4.197, 0.967, 21.692], [7.048, 6.217, 23.705], [4.238, 9.718, 23.65], [5.245, 4.634, 17.884], [4.112, 1.667, 15.513], [8.192, 0.968, 23.274], [3.658, 9.855, 18.178], [4.238, 6.215, 23.645], [8.197, 7.967, 23.276], [1.481, 7.967, 21.886], [2.943, 4.465, 23.276], [7.045, 2.719, 23.703], [6.728, 7.966, 21.888], [5.608, 2.719, 22.176], [7.047, 9.716, 23.703], [6.514, 3.047, 17.309], [5.115, 2.753, 20.03], [5.609, 9.716, 22.177], [10.385, 2.605, 16.3], [0.001, 4.599, 17.914], [0.358, 2.718, 22.173], [5.357, 7.582, 17.768], [8.195, 4.468, 23.276], [1.472, 0.967, 21.886], [9.289, 0.756, 19.597], [0.36, 6.218, 22.176], [2.479, 1.868, 16.564], [1.324, 2.541, 18.022], [4.203, 7.973, 21.695], [4.235, 2.717, 23.644], [8.84, 10.05, 16.023], [7.83, 2.357, 15.681], [9.044, 1.287, 16.577], [3.978, 8.588, 16.477], [10.496, 0.757, 17.936], [1.488, 9.679, 18.167], [7.33, 4.038, 14.51], [2.452, 4.196, 18.515], [8.148, 6.539, 12.062], [5.597, 9.115, 13.992], [2.882, 8.536, 12.858], [2.728, 7.7, 18.056], [3.688, 3.77, 12.264], [1.787, 8.934, 15.899], [9.88, 7.882, 14.995], [4.791, 9.488, 12.496], [1.577, 7.054, 14.004], [9.97, 6.801, 12.941], [8.185, 2.072, 12.136], [7.229, 4.954, 16.323], [2.413, 5.14, 13.03]]}, "structure_after_r2SCAN": {"cell_angstrom": [10.5, 10.5, 29.0], "elements": "O Si O Si O O O Si Si Si Si O O O O O O O Si O O O O O O O O Si Si O O O Si Si Si Si O O O O O Si O Si Si O O Si O O O Si Si Si O O Si O O O O O O O O O O Si Si O O Si O O O O Hf O Hf O Hf O O O O O O O Hf O O O O Hf O Hf Hf Hf Hf Hf O O O O O O O O Hf Hf O O O O O O O O Hf Hf O O Hf O Hf O O Hf O Hf O Hf O O Hf O Hf O Hf Hf O Hf O O O O Ti Yb O Yb Yb O O Ti Yb O O O O O O Yb O O Yb", "tags": "111000110111011110001100110111010010110011110001111000000001000001000001122112111111121221121221221122221211112111222112122222222112112122121122111111111111111111111", "positions_angstrom": [[9.77, 5.444, 9.606], [3.887, 2.107, 12.211], [6.742, 2.573, 9.943], [8.991, 2.382, 6.397], [5.299, 9.043, 7.297], [9.316, 6.219, 5.311], [0.791, 8.664, 12.233], [9.447, 1.694, 11.126], [4.609, 7.704, 7.879], [0.364, 4.514, 10.39], [6.752, 2.62, 11.552], [1.804, 10.094, 10.167], [9.418, 9.768, 7.659], [10.374, 0.512, 11.69], [7.14, 5.387, 9.838], [0.666, 5.272, 11.8], [4.145, 5.264, 9.699], [3.86, 3.095, 8.185], [1.38, 1.75, 6.756], [6.755, 5.609, 5.304], [5.523, 1.799, 12.122], [4.586, 7.764, 9.49], [10.026, 8.776, 5.31], [5.055, 3.831, 6.045], [6.78, 4.167, 12.153], [8.788, 0.988, 9.828], [8.08, 2.36, 7.751], [4.322, 6.612, 10.597], [1.048, 7.507, 15.409], [7.441, 8.353, 14.419], [10.437, 7.407, 7.509], [10.217, 3.049, 10.731], [5.292, 5.45, 5.977], [2.692, 6.386, 6.328], [2.641, 0.825, 9.503], [8.342, 5.941, 8.937], [5.568, 6.431, 11.611], [3.095, 6.901, 11.591], [0.071, 2.704, 6.67], [8.96, 0.892, 5.693], [1.768, 4.24, 9.615], [0.496, 9.655, 11.013], [1.218, 6.159, 16.299], [8.5, 8.406, 15.67], [9.948, 10.167, 6.161], [8.339, 5.241, 7.496], [8.464, 3.611, 5.478], [7.535, 1.527, 8.983], [5.234, 1.484, 17.449], [8.079, 7.538, 16.952], [3.44, 1.333, 13.559], [4.161, 2.634, 6.663], [5.199, 0.071, 7.811], [8.218, 5.172, 5.877], [0.951, 0.298, 6.158], [2.693, 2.35, 5.991], [10.4, 7.28, 5.878], [2.547, 5.174, 7.421], [3.906, 0.121, 8.79], [10.116, 8.776, 9.971], [8.208, 7.57, 8.778], [5.4, 6.366, 7.344], [3.919, 6.022, 5.294], [6.625, 0.3, 8.519], [1.715, 1.569, 8.32], [3.147, 1.667, 10.79], [4.995, 1.237, 6.685], [9.597, 8.398, 8.509], [3.162, 4.442, 8.749], [3.12, 7.67, 7.222], [1.366, 6.71, 5.477], [6.96, 5.659, 11.421], [8.155, 1.477, 18.008], [1.846, 9.57, 23.578], [1.846, 6.072, 23.583], [10.408, 2.587, 19.785], [4.265, 4.416, 19.459], [1.844, 2.569, 23.579], [4.37, 7.728, 19.401], [7.711, 3.96, 18.61], [4.421, 0.759, 19.251], [3.069, 6.085, 19.814], [5.013, 10.092, 15.233], [5.585, 6.076, 19.885], [4.389, 7.681, 14.367], [4.251, 4.322, 21.569], [0.31, 9.617, 19.955], [9.5, 4.328, 21.568], [2.996, 7.82, 23.154], [8.278, 9.525, 19.359], [1.72, 4.089, 14.559], [9.504, 7.82, 21.57], [5.275, 9.533, 19.994], [2.993, 0.82, 23.151], [6.771, 0.822, 21.766], [9.394, 4.433, 19.453], [0.41, 9.57, 22.049], [5.661, 6.072, 22.053], [1.56, 6.04, 18.431], [9.386, 7.929, 19.432], [9.497, 0.826, 21.566], [1.526, 4.322, 21.764], [9.537, 9.574, 23.517], [9.535, 2.574, 23.519], [9.408, 4.97, 14.255], [9.538, 6.072, 23.525], [5.542, 2.977, 15.258], [0.289, 7.807, 18.057], [0.208, 4.401, 15.63], [6.875, 5.996, 17.873], [6.775, 4.323, 21.763], [0.241, 6.032, 19.973], [2.467, 1.183, 19.123], [8.301, 6.262, 19.306], [4.247, 0.821, 21.569], [7.098, 6.071, 23.582], [4.288, 9.573, 23.527], [5.336, 4.483, 17.798], [4.241, 1.512, 15.477], [8.242, 0.822, 23.151], [3.762, 9.762, 18.018], [4.288, 6.069, 23.522], [8.247, 7.821, 23.153], [1.53, 7.821, 21.763], [2.993, 4.319, 23.153], [7.094, 2.574, 23.58], [6.778, 7.82, 21.765], [5.657, 2.573, 22.053], [7.096, 9.57, 23.58], [6.616, 2.934, 17.212], [5.196, 2.603, 19.911], [5.658, 9.57, 22.054], [10.546, 2.502, 16.232], [0.092, 4.5, 17.82], [0.408, 2.572, 22.05], [5.432, 7.413, 17.686], [8.245, 4.322, 23.152], [1.522, 0.821, 21.762], [9.385, 0.622, 19.483], [0.41, 6.073, 22.053], [2.612, 1.77, 16.491], [1.429, 2.41, 17.937], [4.252, 7.827, 21.572], [4.284, 2.571, 23.521], [8.895, 9.966, 15.924], [7.993, 2.345, 15.604], [9.162, 1.204, 16.484], [4.07, 8.424, 16.408], [10.595, 0.63, 17.827], [1.591, 9.568, 18.088], [7.42, 3.982, 14.437], [2.541, 4.063, 18.412], [8.161, 6.432, 12.075], [5.671, 8.926, 13.918], [2.886, 8.534, 12.918], [2.812, 7.602, 18.01], [3.74, 3.696, 12.27], [1.899, 8.816, 15.809], [9.949, 7.763, 15.013], [4.834, 9.343, 12.435], [1.604, 6.971, 13.949], [9.986, 6.724, 12.953], [8.19, 2.057, 12.129], [7.27, 4.904, 16.227], [2.478, 5.117, 12.98]]}, "run_times": ["melt and quench of 2 cells with the learned potential PET-MAD, 64 runs (165 atoms): 2,220 to 6,643 s each on 4 vCPUs (AMD EPYC, Intel Xeon).", "r²SCAN relaxation in VASP, 127 runs (165 atoms): 1,233 to 15,288 s each on 16 vCPUs (AMD EPYC, Intel Xeon).", "HSE06 single point in VASP, 4 runs (165 atoms): 1,239 to 1,842 s each on 16 vCPUs (AMD EPYC, Intel Xeon)."]}